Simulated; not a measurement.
{"formula": "Ca2CrN3", "space_group": "C2/c", "property": "effective masses", "method": {"name": "r²SCAN without spin–orbit coupling or phonons, as the bare bands' conductivity masses, averaged over each edge's carriers at 300 K", "program": "The DFT code and BoltzTraP2 26.3.1", "known_error": "Our tests don't cover masses that fail their checks, or that are from a gap under 0.1 eV."}, "notes": ["The remaining notes are on the crystal's structure and ground state.", "r²SCAN can choose the wrong magnetic order, or give one to a crystal that really has none."], "caution": "Some of these results are doubtful; see the notes after them.", "structure": {"cell": {"a": 5.461, "b": 10.364, "c": 11.531, "beta": 91.29}, "sites": [["Ca", "8f", 0.2321, 0.1106, 0.4217], ["Ca", "8f", 0.2383, 0.2007, 0.854], ["Cr", "8f", 0.2388, 0.4988, 0.3383], ["N", "4e", 0, 0.0122, 0.25], ["N", "4e", 0, 0.5735, 0.25], ["N", "8f", 0.1995, 0.3355, 0.3679], ["N", "8f", 0.2226, 0.0936, 0.0389]], "relaxed_in": "r²SCAN", "starting_structure": "a guess, made by putting other elements into another crystal's structure, and relaxing or resizing it with learned potentials"}, "values": {"electron_mass_mₑ": null, "hole_mass_mₑ": null}, "ground_state": {"method": "r²SCAN", "program": "dft", "energy_above_hull_meV_per_atom": 39, "magnetic_order": "antiferromagnetic"}, "notes_on_the_results": {"notes": ["Carrier masses, by BoltzTraP2 on the DFT code's bands in r²SCAN without spin–orbit coupling, whose gap is 0.08 eV. They are averaged over the carriers in all of a band edge's valleys at 300 K, with one relaxation time, and over magnetic domains. The figures in these notes are only a guide, and aren't given as values.", "Electrons: 1.55 mₑ at 19° from c, 6.29 at 19° from the normal to the bc plane and 8.17 along b, with a harmonic mean of 3.23. Their density-of-states mass, with all bands and valleys, is 5.33 mₑ. At the edge's own wavevector, the next band of its spin lies 0.09 eV higher. Among the states within 0.1 eV of the edge, that vertical distance falls to zero.", "Holes: 1.46 mₑ at 27° from a, 2.84 at 3° from [101] and 3.46 along b, with a harmonic mean of 2.26. Their density-of-states mass, with all bands and valleys, is 2.62 mₑ. At the edge's own wavevector, the next band of its spin lies 0.20 eV lower. Among the states within 0.1 eV of the edge, that vertical distance falls to about 0.05 eV.", "The magnetic cell is twice as large as the crystal's primitive cell. That folds the bands, so the next band can be the same one, brought from another wavevector.", "With a gap under 0.1 eV the masses are unsure, since a slight error in the levels could close it, or change a light mass greatly.", "The remaining notes are on the crystal's structure and ground state.", "The crystal lies 39 meV per atom above another structure of this formula, a measured one (COD 7012864) in space group P-1.", "Calculated moments can open a gap as narrow as this crystal's in one that is really a metal, as r²SCAN's do in TaSe₂, though a real gap may also be wider."]}, "run_times": {"this_property": ["r²SCAN single point with band energies, 6 runs (48 atoms, 160 k-points, spin-polarised): from 2.0 min (bands at 1 k-point) to 7.5 min (bands at 320 k-points) on 16 vCPUs (AMD EPYC), summing to 30 min.", "BoltzTraP2, band interpolation and Boltzmann transport (48 atoms, 20 bands, 549 irreducible k-points): 7 s on 4 vCPUs (AMD EPYC).", "Together these used 7.9 vCPU-hours."]}}